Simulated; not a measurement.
{"formula": "EuRu4Sb12", "space_group": "Im-3", "property": "sound speeds, the Debye temperature, and rough estimates of the thermal conductivity", "method": {"name": "Christoffel's equation for sound, starting from the crystal as relaxed in r²SCAN+D3", "program": "dft", "run_in": "r²SCAN+D3", "by_quantity": ["Debye temperature, longitudinal speed of sound, transverse speed of sound: r²SCAN+D3, from the elastic constants"], "in_general": "The elastic constants, from strained cells in the ground state's own method, give the speeds and the Debye temperature. Cahill's model gives the conductivity of a glass, and Slack's formula a rough one for the crystal, with no scattering calculated and the anharmonicity guessed from Poisson's ratio. In our test on 51 measured crystals, with r²SCAN's elastic constants, Slack's was typically off by a factor of 2.6, either way. The ground state's own program gives the stresses. Our own scripts fit the elastic constants to them, and apply the published formulas."}, "structure": {"cell": {"a": 9.289}, "sites": [["Eu", "2a", 0, 0, 0], ["Ru", "8c", 0.25, 0.25, 0.25], ["Sb", "24g", 0, 0.1579, 0.3423]], "relaxed_in": "r²SCAN+D3", "starting_structure": "a calculated one from the Materials Project"}, "values": {"longitudinal_sound_speed_of_a_polycrystal_in_km/s": 4.6, "shear_sound_speed_of_a_polycrystal_in_km/s": 2.52, "Debye_mean_of_the_sound_speeds_in_km/s": 2.79, "highest_sound_speed_in_any_direction_in_km/s": 4.94, "lowest_sound_speed_in_any_direction_in_km/s": 2.25, "acoustic_impedance_of_a_polycrystal_in_MRayl": 38.4, "Debye_temperature_from_the_elastic_constants_in_K": 289, "least_lattice_thermal_conductivity_at_300_K_by_Cahill's_model_in_W/(m_K)": 0.61, "lattice_thermal_conductivity_at_300_K_by_Slack's_formula_in_W/(m_K)": null}, "notes_on_the_results": {"notes": ["Sound, from the elastic constants by the DFT code's r²SCAN+D3: in a polycrystal 4.60 km/s lengthwise and 2.52 in shear, from a bulk modulus of 106 GPa, a shear modulus of 52.9 GPa and a density of 8.36 g/cm³. Its acoustic impedance is 38.4 MRayl.", "The three waves' speeds in km/s are 4.94, 2.25 and 2.25 along a. Over all directions they range from 2.25 to 4.94.", "Debye temperature: 289 K, from a mean speed of 2.79 km/s, which is over the single crystal's directions and weights the slowest waves most.", "Cahill's model gives 0.61 W/(m K) at 300 K for the conductivity that its lattice would have as a glass, which is roughly the least that it could have.", "In r²SCAN+D3 it is a metal, whose electrons carry and scatter heat, so Slack's estimate is left out."]}, "run_times": {"this_calculation": ["r²SCAN+D3 relaxation in a fixed cell for the elastic constants, 3 runs (17 atoms, 9×9×9 k-mesh, spin-polarised): from 4.5 min (3 steps) to 25 min (5 steps) on 16 vCPUs, summing to 43 min."]}}